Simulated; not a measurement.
{"material": "ScRuSi", "structure_type": "space group Pnma", "space_group": "Pnma (62)", "method": "Plane-wave PAW DFT, on a perfect, fully ordered crystal. r²SCAN, PBEsol and RPBE each relaxed it at 0 K within its space group, and searched its primitive cell for a lower electronic or magnetic state. Each keeps its own lattice. The main method is r²SCAN, whose lattice and moments any further method takes, with no such search. Spin–orbit coupling is left out unless it's named. The linearised Boltzmann equation was solved with harmonic phonons and their couplings from density-functional perturbation theory. It leaves out thermal expansion, anharmonicity, defects, and scattering by other electrons or by spins. A mean resistivity is that of the mean conductivity. A mean free path is the Fermi surface's ρλ over the resistivity, unless it's weighted by the current.", "lab_check": "This method missed its lab check. At room temperature the main method differed from the measured phonon-limited resistivities of 10 compounds by a factor of 1.6 on average (7 too low). Studies of one compound can differ by 70%. It differed from 16 less certain values, most of which include defects' resistance, by a factor of 1.9 on average (15 too low).", "conventional_cell_by_method": {"r²SCAN": {"a_A": 6.6492, "b_A": 4.1573, "c_A": 6.9241}, "PBEsol": {"a_A": 6.585, "b_A": 4.1374, "c_A": 6.902}, "RPBE": {"a_A": 6.7036, "b_A": 4.1831, "c_A": 7.0457}}, "primitive_cell_in_r²SCAN": {"vectors_A": [[6.6492, 0.0, 0.0], [0.0, 4.1573, 0.0], [0.0, 0.0, 6.9241]], "fractional_sites": [["Sc", 0.0081, 0.25, 0.1876], ["Sc", 0.4919, 0.75, 0.6876], ["Sc", 0.9919, 0.75, 0.8124], ["Sc", 0.5081, 0.25, 0.3124], ["Ru", 0.3435, 0.25, 0.9385], ["Ru", 0.1565, 0.75, 0.4385], ["Ru", 0.6565, 0.75, 0.0615], ["Ru", 0.8435, 0.25, 0.5615], ["Si", 0.2037, 0.25, 0.6109], ["Si", 0.2963, 0.75, 0.1109], ["Si", 0.7963, 0.75, 0.3891], ["Si", 0.7037, 0.25, 0.8891]]}, "doubts": ["Some of these results are doubtful; see the notes after them."], "by_method": {"r²SCAN": {"resistivity_uohm_cm": {"295 K": {"along a": 131.0, "along b": 45.1, "along c": 68.6, "mean": 67.6}, "373 K": {"along a": 170.0, "along b": 57.4, "along c": 89.2, "mean": 86.9}, "673 K": {"along a": 312.0, "along b": 97.9, "along c": 166.0, "mean": 154.0}}, "at_295_K": {"mean_free_path_nm": {"along a": 1.84, "along b": 2.17, "along c": 1.88}, "current_weighted_mean_free_path_nm": {"along a": 2.06, "along b": 2.39, "along c": 2.1}}, "on_the_0_K_Fermi_surface": {"electron_phonon_coupling": 0.668, "transport_coupling": {"along a": 0.677, "along b": 0.698, "along c": 0.694}, "log_mean_phonon_meV": 19.1, "squared_plasma_energy_eV2": {"along a": 5.64, "along b": 16.3, "along c": 11.1}}}, "PBEsol": {"resistivity_uohm_cm": {"295 K": {"along a": 115.0, "along b": 43.4, "along c": 66.8, "mean": 64.3}, "373 K": {"along a": 150.0, "along b": 55.7, "along c": 87.5, "mean": 83.3}, "673 K": {"along a": 280.0, "along b": 98.0, "along c": 166.0, "mean": 151.0}}, "at_295_K": {"mean_free_path_nm": {"along a": 1.95, "along b": 2.25, "along c": 1.96}, "current_weighted_mean_free_path_nm": {"along a": 2.19, "along b": 2.48, "along c": 2.16}}, "on_the_0_K_Fermi_surface": {"electron_phonon_coupling": 0.589, "transport_coupling": {"along a": 0.6, "along b": 0.609, "along c": 0.609}, "log_mean_phonon_meV": 18.6, "squared_plasma_energy_eV2": {"along a": 5.95, "along b": 15.6, "along c": 10.4}}}, "RPBE": {"resistivity_uohm_cm": {"295 K": {"along a": 135.0, "along b": 47.3, "along c": 75.7, "mean": 71.8}, "373 K": {"along a": 175.0, "along b": 59.9, "along c": 98.0, "mean": 92.0}, "673 K": {"along a": 323.0, "along b": 104.0, "along c": 184.0, "mean": 165.0}}, "at_295_K": {"mean_free_path_nm": {"along a": 1.78, "along b": 2.05, "along c": 1.79}, "current_weighted_mean_free_path_nm": {"along a": 2.03, "along b": 2.28, "along c": 2.0}}, "on_the_0_K_Fermi_surface": {"electron_phonon_coupling": 0.632, "transport_coupling": {"along a": 0.639, "along b": 0.657, "along c": 0.659}, "log_mean_phonon_meV": 17.9, "squared_plasma_energy_eV2": {"along a": 5.36, "along b": 15.1, "along c": 9.93}}}, "r²SCAN with spin–orbit coupling": {"resistivity_uohm_cm": {"295 K": {"along a": 140.0, "along b": 46.5, "along c": 74.3, "mean": 71.3}, "373 K": {"along a": 183.0, "along b": 59.3, "along c": 96.6, "mean": 91.8}, "673 K": {"along a": 340.0, "along b": 101.0, "along c": 182.0, "mean": 164.0}}, "at_295_K": {"mean_free_path_nm": {"along a": 1.79, "along b": 2.12, "along c": 1.82}, "current_weighted_mean_free_path_nm": {"along a": 2.0, "along b": 2.35, "along c": 2.03}}, "on_the_0_K_Fermi_surface": {"electron_phonon_coupling": 0.67, "transport_coupling": {"along a": 0.679, "along b": 0.701, "along c": 0.694}, "log_mean_phonon_meV": 19.1, "squared_plasma_energy_eV2": {"along a": 5.29, "along b": 15.8, "along c": 10.3}}}}, "mean_resistivity_at_295_K": {"range_across_methods_as_percent_of_their_mean": 11.0, "over_copper's_in_the_same_functional": {"r²SCAN": 40.7, "PBEsol": 39.6, "RPBE": 38.5, "r²SCAN with spin–orbit coupling": 43.0}}, "convergence_in_r²SCAN_at_295_K": {"meshes": {"electrons": [8, 16, 8], "phonons": [2, 4, 2], "scattering": [8, 16, 8]}, "compared_with": "only a scattering mesh of half the divisions", "largest_change_of_the_resistivity_along_an_axis_percent": 0.5}, "notes_on_the_results": {"doubts": ["By 373 K its mean free path is as short as 1.5 nm, or a few atomic spacings, where the Boltzmann equation is unreliable."]}, "run_times": ["r²SCAN relaxation of the crystal, with a search for lower electronic states, in the DFT code (12 atoms): 309 s on 32 vCPUs (Intel Xeon).", "PBEsol relaxation of the crystal, with a search for lower electronic states, in the DFT code (12 atoms): 193 s on 32 vCPUs (Intel Xeon).", "RPBE relaxation of the crystal, with a search for lower electronic states, in the DFT code (12 atoms): 133 s on 32 vCPUs (AMD EPYC 9755).", "r²SCAN phonons and phonon-limited resistivity, in the DFT code, 2 runs (12 atoms): 130 to 138 s each on one H100.", "PBEsol phonons and phonon-limited resistivity, in the DFT code, 2 runs (12 atoms): 81 to 110 s each on one H100.", "RPBE phonons and phonon-limited resistivity, in the DFT code, 2 runs (12 atoms): 102 to 135 s each on one H100.", "r²SCAN with spin–orbit coupling phonons and phonon-limited resistivity, in the DFT code, 2 runs (12 atoms): 524 to 567 s each on one H100."]}